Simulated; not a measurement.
{"formula": "CaZn2", "space_group": "P6_3/mmc", "property": "electric field gradients and quadrupole couplings", "method": {"name": "r²SCAN", "program": "dft", "known_error": "In our tests on 74 crystals, 83 quadrupole couplings of various elements lay typically 10% from the measured ones, and within 25% four times in five, though small ones can be far off."}, "notes": ["The remaining notes are on the crystal's structure and ground state.", "A real form can lie above another if it is made at high pressure or temperature. DFT can also misrank two forms, as r²SCAN puts rutile above anatase, and hcp Co above bcc."], "caution": "Some of these results are doubtful; see the notes after them.", "structure": {"cell": {"a": 5.534, "c": 8.808}, "sites": [["Ca", "4f", "1/3", "2/3", 0.0577], ["Zn", "2a", 0, 0, 0], ["Zn", "6h", 0.8351, 0.6702, 0.25]], "relaxed_in": "r²SCAN", "starting_structure": "a calculated one from the Materials Project"}, "values": {"sites": null}, "ground_state": {"method": "r²SCAN", "program": "dft", "energy_above_hull_meV_per_atom": 21, "magnetic_order": "none"}, "notes_on_the_results": {"notes": ["The gradients are for atoms at rest. Vzz is the tensor's principal value of largest size, in 10²¹ V/m², and η its asymmetry. C_Q is the size of eQVzz/h, for ⁶⁷Zn, which has spin 5/2 and Q = +122 mb (Stone, IAEA, INDC(NDS)-0833, 2021). A site's number counts its element's sites in the structure's order. None is given as a value, since a gradient at Zn didn't settle.", "The gradient at Zn1 didn't settle, since its Vzz of about −0.42 changes by 0.15 on a coarser mesh of k-points.", "The gradient at Zn2 didn't settle, since its Vzz of about +0.79 changes by 0.35 on a coarser mesh of k-points.", "Vzz at other sites: Ca +0.81.", "At another element's site that isn't called unsure, a coarser mesh of k-points may change the gradient by up to a quarter, or by 0.04 × 10²¹ V/m² where it is small.", "The remaining notes are on the crystal's structure and ground state.", "The crystal lies 21 meV per atom above another structure of this formula, one from the Materials Project in space group Imma."]}, "run_times": {"this_property": ["r²SCAN single point with electric field gradients (12 atoms, 1,152 k-points): 9 s on 16 vCPUs (AMD EPYC).", "r²SCAN single point with electric field gradients (12 atoms, 486 k-points): 17 s on 4 vCPUs (AMD EPYC).", "Together these used 3.5 vCPU-minutes."]}}